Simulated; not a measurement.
{"formula": "Cs3AsO3", "space_group": "P2_13", "property": "spin–orbit splittings at the band edges", "method": {"name": "r²SCAN with spin–orbit coupling", "program": "dft", "known_error": "In our tests on 11 semiconductors with no atom heavier than tellurium, r²SCAN's split-off energies were typically 5% under the measured ones (in Carrier and Wei, arXiv:cond-mat/0403409), while its gaps are usually too narrow, and its spin splittings have had only one test against measurement (Sakano et al., arXiv:1205.3005)."}, "notes": ["The bands, and so the gap, were made self-consistent with spin–orbit coupling, with no atom moved.", "Coordinates of k are in the reciprocal axes of the conventional cell.", "The remaining notes are on the crystal's structure and ground state.", "The gap in r²SCAN+rVV10 is typically 20 to 30% too narrow, by our tests."], "structure": {"cell": {"a": 8.908}, "sites": [["Cs", "4a", 0.018, 0.018, 0.018], ["Cs", "4a", 0.2692, 0.2692, 0.2692], ["Cs", "4a", 0.7725, 0.7725, 0.7725], ["As", "4a", 0.4972, 0.4972, 0.4972], ["O", "12b", 0.0056, 0.1976, 0.468]], "relaxed_in": "r²SCAN+rVV10", "starting_structure": "a guess, made by putting other elements into another crystal's structure, and relaxing or resizing it with learned potentials"}, "values": {"r²SCAN_gap_without_the_coupling_eV": 3.69, "r²SCAN_gap_with_the_coupling_eV": 3.69, "valence_top_at": "R", "conduction_bottom_at": "near k = (0.46, 0, 0)", "valence_spin_splitting_meV": 0, "valence_spin_splitting_coefficient_α_eV_Å": "under 0.05", "conduction_spin_splitting_meV": 1}, "ground_state": {"method": "r²SCAN+rVV10", "program": "dft", "energy_above_hull_meV_per_atom": 0, "magnetic_order": "none"}, "notes_on_the_results": {"notes": ["Without the coupling, neither edge is a threefold level that lies clear of the other bands, so no split-off energy is given.", "Spins at the valence edge: the band's two branches lie within 1 meV of each other. Near R they have no splitting that is linear in k, or one with a coefficient under 0.05 eV Å.", "Spins at the conduction edge: the band's two branches lie 1.0 meV apart. The edge lies 0.029 Å⁻¹ from X, where time reversal makes them meet, and 10 meV lower than the band there. That is more than the splitting, so the edge has been moved by something else, and no linear coefficient describes it."]}, "run_times": {"this_property": ["r²SCAN single point, 2 runs (28 atoms): 27 s (3×3×3 k-mesh) and 41 s (54 k-points) on 4 vCPUs (Intel Xeon).", "r²SCAN single point with band energies, 3 runs (28 atoms, 3×3×3 k-mesh): from 11 s (bands at 23 k-points) to 35 s (bands at 32 k-points) on 16 vCPUs, summing to 69 s.", "r²SCAN+SOC single point with band energies (28 atoms, 3×3×3 k-mesh, with a search for the band edges over many further k-points): 3.4 min on 16 vCPUs (Intel Xeon).", "Together these used 78 vCPU-minutes."]}}